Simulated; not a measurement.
{"molecule": "GaMe2(hmds)", "what": "The cross section and rate for the ionisation of (bis(trimethylsilyl)amido)dimethylgallium by electrons, with its polarisability, in the gas", "formula": "C8H24GaNSi2", "ligands": {"Me": "methyl", "hmds": "bis(trimethylsilyl)amido"}, "about": "Each species is calculated as one molecule in vacuum, in its lowest form found. Molecules are chosen to fill series, and some have never been made.", "series": ["The ions of Ga(hmds)X2, in the gas", "The ions of GaMe2X, in the gas"], "method": {"structure": "The lowest form found of the neutral, a singlet, from starts that the learned potential OrbMol-v2 proposed. It was relaxed in ωB97X-D3(BJ), in PySCF.", "cross_section": "The binary-encounter-Bethe (BEB) model of Kim and Rudd (Phys. Rev. A 50, 3954), a formula with no fitted constant, on the binding and kinetic energies of Hartree–Fock orbitals from PySCF 2.15.1. Those are in def2-TZVP. The level with the largest share (94%) of the orbital that ωB97X-D3(BJ)'s ion lacks is moved to ωB97M-V's vertical ionisation energy, as is any that lies above that, and the others keep Hartree–Fock's energies, which are often too deep. The rates depend strongly on those levels, so they're rougher than the peak. It's the total over all the ions that a collision gives, but leaves out excitation followed by autoionisation. Orbitals of like energies are listed together. Atoms beyond Ne have that basis uncontracted, and SBKJC core potentials, after Huo and Kim (Chem. Phys. Lett. 319, 576). Ionisation from those cores is left out.", "on_G₀W₀'s_levels": "The same sum, on ωB97X-D3(BJ)'s orbitals in that basis, with their binding energies from PySCF's G₀W₀ (density-fitted, by analytic continuation), and with no level moved. Each estimates a band of the photoelectron spectrum, without spin–orbit coupling, though beyond about 20 eV a real band often breaks up into satellites. Levels that DFT puts deeper than 40 eV only keep DFT's energies, and are marked so. A level's make-up is Löwdin's, in the free atoms' orbitals.", "dipole_and_polarisability": "ωB97M-V without its VV10 term, in PySCF, with all electrons in x2c-TZVPPall and diffuse functions. The polarisability is the electronic part alone, from the dipole in small static fields."}, "checks_against_measurements": ["On 13 measured peak cross sections of main-group molecules (etchants, CO2 and halides of Si, Ga, Ge and Sn), BEB on Hartree–Fock's levels is off by a mean of 1.54 Å² (20.6%), and it misses the limits that were set beforehand (20% in values, 50% in their differences, and 85% of those with the right sign). Its mean signed error is -9.8%, and its largest is 3.71 Å². Its differences between related molecules are 38% off, and 10 of the 11 that are clearly not zero have the right sign. On those 13, BEB on G₀W₀'s levels is off by 22.7%, and misses the limits too. On 7 more (alcohols, oxides of nitrogen and C2H2), which are too few to judge, the two are off by 12.5% and 20.6%, or 16.1% and 19.5% with a rough value for SiMe4.", "The rates, and the cross sections away from the peak, aren't checked.", "On 240 measured photoelectron bands up to 20 eV, of 50 small closed-shell molecules with no metal (matched in order), G₀W₀ is off by a mean of 0.24 eV (1.6%) and at most 1.0 eV, which passes the limit of 3% that was set beforehand. On 58 measured first bands of closed shells, many with heavy atoms, G₀W₀ is off by a mean of 0.15 eV (1.3%) and at most 0.5 eV, which passes the limit of 3% that was set beforehand. Radicals' aren't checked.", "On 16 measured polarisabilities (of hydrides, halides, three metallocenes and OsO4), ωB97M-V is off by a mean of 0.31 Å³ (3.6%), which passes the limit of 6% that was set beforehand, as do its trends. It had no case like this one, so this counts as unchecked."], "vertical_ionisation_energy_eV": {"ωB97M-V": 8.31, "PBE0-D3(BJ)": 7.95, "r²SCAN-D4": 7.75, "B2GP-PLYP-D3(BJ)": 8.32}, "Hartree–Fock_orbitals_[binding_eV,kinetic_eV,electrons]": [[9.6, 41.1, 2, "moved to the ionisation energy"], [10.8, 33.2, 2], [10.8, 37.8, 2], [11.5, 29.5, 4], [12.4, 30.6, 4], [12.9, 33.5, 2], [14.2, 27.0, 10], [14.6, 26.0, 8], [15.0, 24.6, 8], [15.5, 23.4, 6], [15.8, 22.9, 2], [16.7, 25.8, 2], [17.9, 25.3, 2], [24.8, 36.5, 4], [25.0, 33.4, 8], [25.8, 34.6, 2], [26.1, 28.6, 2], [29.1, 85.3, 2], [31.5, 339.4, 10], [122.6, 166.7, 6], [178.6, 88.6, 2], [304.6, 435.9, 16], [421.6, 601.9, 2]], "BEB_cross_section_Å²": {"10 eV": 0.301, "12 eV": 0.989, "15 eV": 3.54, "20 eV": 11.6, "30 eV": 22.8, "50 eV": 32.0, "70 eV": 33.9, "100 eV": 32.8, "200 eV": 25.9, "500 eV": 15.2, "1000 eV": 9.28}, "its_peak": {"eV": 73, "Å²": 33.9}, "BEB_rate_coefficient_for_Maxwellian_electrons_m³_per_s": {"kT = 2 eV": {"value": 7e-16, "with_the_methods'_highest_and_lowest_ionisation_energies": [7e-16, 8.4e-16]}, "kT = 3 eV": {"value": 5.8e-15, "with_the_methods'_highest_and_lowest_ionisation_energies": [5.8e-15, 6.4e-15]}, "kT = 5 eV": {"value": 4.1e-14, "with_the_methods'_highest_and_lowest_ionisation_energies": [4.1e-14, 4.2e-14]}, "kT = 10 eV": {"value": 2.2e-13, "with_the_methods'_highest_and_lowest_ionisation_energies": [2.2e-13, 2.3e-13]}}, "on_G₀W₀'s_levels": {"G₀W₀_levels_[binding_eV,kinetic_eV,electrons,make-up]": [[8.6, 43.8, 2, "51% N 2p, 36% C 2p"], [9.9, 40.0, 2, "50% C 2p, 27% N 2p"], [10.1, 35.4, 2, "68% C 2p"], [10.6, 30.3, 4, "67% C 2p"], [11.4, 30.0, 2, "43% C 2p, 25% N 2p"], [11.4, 33.7, 2, "53% C 2p"], [11.7, 34.3, 2, "38% C 2p, 34% N 2p"], [13.4, 27.6, 10, "58% C 2p, 38% H 1s"], [13.7, 26.9, 10, "59% C 2p, 34% H 1s"], [14.1, 24.7, 6, "58% C 2p, 34% H 1s"], [14.5, 23.7, 6, "58% C 2p, 32% H 1s"], [14.7, 22.9, 2, "55% C 2p, 25% H 1s"], [15.2, 27.1, 2, "37% C 2p, 24% N 2p"], [16.2, 25.8, 2, "32% C 2p, 31% N 2p"], [21.8, 34.6, 6, "51% C 2s, 38% H 1s"], [21.9, 40.9, 2, "50% C 2s, 37% H 1s"], [21.9, 45.2, 4, "48% C 2s, 37% H 1s"], [22.4, 44.7, 2, "43% C 2s, 30% H 1s"], [22.8, 29.2, 2, "47% C 2s, 32% H 1s"], [24.5, 236.4, 2, "61% Ga 3d"], [25.5, 342.4, 8, "97% Ga 3d"], [25.6, 145.7, 2, "38% N 2s, 35% Ga 3d"], [104.8, 165.6, 6, "100% Ga 3p", "DFT's"], [155.6, 87.9, 2, "99% Ga 3s", "DFT's"], [278.8, 435.5, 16, "99% C 1s", "DFT's"], [390.6, 601.4, 2, "100% N 1s", "DFT's"]], "BEB_cross_section_Å²": {"10 eV": 0.217, "12 eV": 1.47, "15 eV": 5.4, "20 eV": 14.6, "30 eV": 27.1, "50 eV": 36.6, "70 eV": 38.2, "100 eV": 36.7, "200 eV": 28.8, "500 eV": 16.8, "1000 eV": 10.2}, "its_peak": {"eV": 70, "Å²": 38.2}, "BEB_rate_coefficient_for_Maxwellian_electrons_m³_per_s": {"kT = 2 eV": 9.2e-16, "kT = 3 eV": 7.7e-15, "kT = 5 eV": 5.2e-14, "kT = 10 eV": 2.7e-13}, "agreement": "Its first level, at 8.64 eV, is 4% above ωB97M-V's vertical ionisation energy. Its peak is 13% above that on Hartree–Fock's levels, and its rate at kT = 3 eV is 32% above theirs."}, "in_ωB97M-V": {"dipole_moment_D": 0.64, "mean_polarisability_Å³": 26.9}, "atoms_in_ωB97X-D3(BJ)_Å": "Ga 0.000 0.000 0.000; C 0.341 -1.829 -0.637; H -0.286 -2.557 -0.098; H 1.391 -2.102 -0.441; H 0.153 -1.937 -1.715; C 0.244 0.522 1.880; H 0.006 1.581 2.054; H -0.410 -0.089 2.525; H 1.280 0.337 2.208; C -0.620 4.115 -0.270; Si 0.266 2.784 -1.247; C 0.518 3.386 -3.005; C 1.971 2.535 -0.494; N -0.576 1.282 -1.220; Si -1.910 0.872 -2.228; C -2.874 -0.525 -1.418; C -1.368 0.303 -3.929; C -3.086 2.321 -2.418; H -0.773 3.796 0.773; H -1.609 4.334 -0.702; H -0.041 5.053 -0.257; H 1.071 4.340 -3.004; H -0.433 3.555 -3.534; H 1.103 2.657 -3.587; H 2.514 1.717 -0.996; H 1.929 2.313 0.583; H 2.576 3.449 -0.614; H -2.309 -1.469 -1.392; H -3.163 -0.265 -0.385; H -3.804 -0.717 -1.977; H -2.233 -0.003 -4.541; H -0.684 -0.557 -3.853; H -0.839 1.105 -4.468; H -3.482 2.632 -1.438; H -3.939 2.035 -3.054; H -2.605 3.196 -2.881", "run_times": ["ωB97X-D3(BJ) relaxations of a neutral species, with its vibrations, and its single points in four functionals and with spin–orbit coupling, and its ions at that structure, its Hartree–Fock orbitals and its dipole in small fields, in PySCF (36 atoms): 3,225 s on 16 vCPUs (AMD EPYC).", "ωB97X-D3(BJ) single points of a neutral and its cation, with the neutral's Hartree–Fock orbitals and G0W0 levels, in PySCF (36 atoms): 506 s on 16 vCPUs (AMD EPYC)."]}